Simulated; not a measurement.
{"formula": "IrZn2Ga", "space_group": "P6_3/mmc", "property": "Bader charges", "method": {"name": "r²SCAN, with Bader's analysis of the density", "program": "our DFT code", "known_error": "In our tests on over 100 crystals, our DFT code's and VASP's mean charges of an element differed by 0.01 e in the median, and by about 0.3 e at most, in perchlorates, where our DFT code's match a calculation with all the electrons."}, "notes": ["A Bader charge is not an oxidation state: in a salt it's usually smaller, and in an alloy it also counts how the atoms share the space.", "Our own script averages the atoms' charges, and gives any maximum of the density on a bond between two like atoms of a non-metal or metalloid to those atoms.", "Electrons between the atoms, as in an electride, count as an atom's unless the density has a maximum there.", "The values leave out spin–orbit coupling."], "values": {"mean_charges_e": {"Ir": -1.39, "Zn": 0.42, "Ga": 0.55}, "mean_basin_volumes_Å3": {"Ir": 21.6, "Zn": 13.1, "Ga": 13.7}}, "structure": {"cell": {"a": 4.205, "c": 8.02}, "sites": [["Ir", "2c", "1/3", "2/3", 0.25], ["Zn", "4f", "1/3", "2/3", 0.5742], ["Ga", "2b", 0, 0, 0.25]], "relaxed_in": "r²SCAN", "starting_structure": "a calculated one from the Alexandria database"}, "ground_state": {"method": "r²SCAN", "program": "our DFT code", "energy_above_hull_meV_per_atom": 28, "magnetic_order": "none"}, "run_times": {"this_property": ["Our DFT code, r²SCAN single point with Bader charges (8 atoms, 864 k-points): 21 s on 4 vCPUs (AMD EPYC)."]}}